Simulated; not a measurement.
{"formula": "MgHg3Te4", "space_group": "P-43m", "property": "point defect", "of": {"defect": "Mg vacancy"}, "method": {"name": "r²SCAN+rVV10 supercell at one k-point, searched from several starting structures in PBEsol, corrected for its size, and set against HSE06's band edges", "program": "VASP 6.6.1, with our DFT code for the band edges and the permittivity, and pydefect 0.10.1 for the correction", "known_error": "This sort of defect wasn't checked systematically, but donors' levels deeper than 0.1 eV were 0.4 eV from measured ones on average, and anion vacancies' 0.6 eV; formation energies were 0.5 eV off for Schottky and Frenkel pairs, nearly all in halides, and a like calculation of neutral oxygen vacancies was 0.8 eV off."}, "notes": ["Charges from +4 to −2 were calculated, in a supercell of 48 atoms whose images lie 11.3 Å apart. There, at one mean-value k-point, away from Γ, VASP relaxed 23 defect structures with PBEsol, and then, with r²SCAN+rVV10, the best at each charge that the defect held. A relaxation stops, often at its first step in the second functional, once it is predicted to gain under 4 meV more in the first or 8 meV in the second, and that gain is counted. One that runs out of steps may have up to 50 meV left. The size correction (after Kumagai and Oba) uses a static permittivity of 16.8, from our DFT code's perturbation theory with r²SCAN. That functional gives this crystal a direct gap of only 0.40 eV, so the permittivity is a rough one, from a coarse k-mesh that avoids the points of high symmetry.", "The remaining notes are on the crystal's structure and ground state.", "The ground state's two gaps alone don't show whether spin–orbit coupling has inverted the bands.", "With spin–orbit coupling a gap in r²SCAN+rVV10 is usually too narrow, unless the bands are inverted, so it needn't be nearer the real one than the gap without."], "caution": "Some of these results are doubtful; see the notes after them.", "structure": {"cell": {"a": 6.504}, "sites": [["Mg", "1a", 0, 0, 0], ["Hg", "3c", 0, 0.5, 0.5], ["Te", "4e", 0.2473, 0.2473, 0.2473]], "relaxed_in": "r²SCAN+rVV10", "starting_structure": "a calculated one, made by putting other elements into a structure from the Materials Project or the Crystallography Open Database and relaxing it with the learned potential PET-OMat"}, "values": {"host_band_gap_eV": 0.77, "stable_charges": [2, 0, -2], "further_charges_may_be_stable": true, "transition_levels": [{"charges": "+2/0", "above_valence_band_eV": 0.1, "below_conduction_band_eV": 0.67}, {"charges": "0/-2", "above_valence_band_eV": 0.28, "below_conduction_band_eV": 0.49}], "formation_energy_with_fermi_level_at_valence_band_top_eV": {"+4": 1.48, "+3": 1.3, "+2": 1.1, "0": 1.31, "-2": 1.86}, "formation_energy_with_fermi_level_in_mid_gap_eV": 1.09, "growth_for_these_energies": {"favours_the_defect": "most", "chemical_potentials_from_elements_at_0_K_eV": {"Mg": -1.97}, "in_equilibrium_with": ["the phases into which the crystal would decompose, in its place", "solid MgTe from the Materials Project", "solid MgTe₂ from the Materials Project"]}, "opposite_growth": {"chemical_potentials_from_elements_at_0_K_eV": {"Mg": -1.74}, "in_equilibrium_with": ["the phases into which the crystal would decompose, in its place", "elemental Hg", "solid HgTe from the Materials Project", "solid MgTe from the Materials Project"], "adds_to_formation_energy_eV": 0.24}}, "ground_state": {"method": "r²SCAN+rVV10", "program": "our DFT code", "energy_above_hull_meV_per_atom": 13, "magnetic_order": "none"}, "notes_on_the_results": {"notes": ["Aligned by the mean electrostatic potential, HSE06's valence-band top lies 0.21 eV below r²SCAN+rVV10's, and its conduction-band bottom 0.19 eV above r²SCAN+rVV10's, whose gap is 0.36 eV with the supercell's settings. These values leave out spin–orbit coupling, which narrows the ground state's gap by 0.24 eV. Unless it is said below, a deep level stays put while those edges move, so its depth changes by that edge's shift.", "The level (+2/0) takes more than one electron at once, and there the charge +1 lies at most 0.10 eV higher (which is what a free hole adds to the charge of 0), so the size of any negative U isn't known. The level (0/−2) takes more than one electron at once, but there the charge −1 lies 0.08 eV higher with its hole self-trapped (and its self-interaction taken out), so near that a negative U isn't shown.", "At a charge of −2, its 4 nearest Te (at first 2.79 Å away) move about 0.35 Å inwards. At a charge of 0, its 4 nearest Te (at first 2.79 Å away) move by 0.3 to 0.7 Å inwards, and two Te have formed a bond of 2.83 Å. At a charge of +2, one Te atom nearby moves 2.1 Å towards the site, and then has 2 Te at 2.82 Å and 1 Hg at 3.29 Å.", "At a charge of +4 it or the atoms near it can rearrange, but the best such structure that was found misses being stable by 0.37 eV where it comes nearest: one Te atom nearby moves 2.6 Å, into the empty site, and then has 3 Te at 2.84 Å.", "These energies put the crystal 13 meV per atom above its competing phases of other formulas, which is within the functional's error, so it is taken as level with them, which narrows the chemical potentials' range or fixes them.", "The following capture's numbers are only for information, and aren't settled, since one of its two states is never stable. At a charge of −1 the defect can capture an electron from the conduction-band bottom, which frees 0.57 eV. The atoms then move, by 9.0 amu^½ Å in mass-weighted distance, and give 0.37 eV to phonons, so the emission peaks at 0.20 eV. Of that relaxation, 0.10 eV is the correction for the cell's size, mostly for the ions' polarisation beyond it. The motion and its forces are only those within the cell. By the forces that set off that motion, the phonons' mean energy is 8 meV, and so the Huang–Rhys factor is 45. That makes the band 0.13 eV wide at half its height in the cold, and 0.33 eV at 300 K. The two states' parabolas cross 0.03 eV up, which is the classical barrier to capture without light. Any error in HSE06's gap passes into these energies. This capture is at the level (−1/−2), 0.20 eV above the valence-band top and 0.57 eV below the conduction-band bottom. That isn't among the levels above, since the state at a charge of −1 misses being stable by 0.08 eV where it comes nearest. In that state the hole traps itself. 46% of its orbital is on one Te, with 14% in all on two more Te, up to 4.5 Å away. The first Te's 3 bonds to Hg, of 2.79 Å, lengthen by between 0.03 and 0.09 Å. The Te moves 0.46 Å relative to those neighbours.", "At a charge of 0 or above, the vacancy's holes can bond the anions around it in many ways. So further starting structures brought those anions together, or moved one towards the empty site. The most promising new structures, if any, were also relaxed in r²SCAN+rVV10, and count where it finds them clearly lower. A still lower one isn't ruled out. That near the valence-band top, and at so high a charge, (+2/0) may not lie in the gap at all, given the error of the correction for the cell's size.", "With the Fermi level at the valence-band top, the formation energy is 1.66 eV at a charge of −1. By these runs that charge is never stable.", "At a charge of +3, where it isn't stable, the last carriers may be the band's own, which only so small a cell holds near the defect. The level (+2/0) lies inside r²SCAN's own valence band, and would leave the gap if it moved with that edge to HSE06's. Only the nearest neighbours are listed, so longer bonds may be left out.", "Another form of this crystal is 1 meV per atom lower, so this one may be unstable to a distortion that this supercell can't hold.", "The remaining notes are on the crystal's structure and ground state.", "In r²SCAN+rVV10, a gap as narrow as this crystal's is often half the real one, or less."]}, "run_times": {"this_property": ["Our DFT code, r²SCAN single point, 2 runs (8 atoms): 5 s (32 k-points) and 10 s (128 k-points) on 4 vCPUs (Intel Xeon 6975P-C).", "Our DFT code, r²SCAN single point with band energies, 3 runs (8 atoms, 5×5×5 k-mesh): from 7 s (bands at 4 k-points) to 26 s (bands at 36 k-points) on 4 vCPUs, summing to 45 s.", "Our DFT code, HSE06 single point with band energies (8 atoms, 54 k-points, bands at 1 k-point): 41 s on 16 vCPUs (AMD EPYC).", "Our DFT code, r²SCAN DFPT permittivity and Born charges with their ground state (8 atoms, 32 k-points): 5.0 min on 4 vCPUs (Intel Xeon 6975P-C).", "Our DFT code, r²SCAN DFPT Γ-point phonons with their ground state (8 atoms, 32 k-points): 13 min on 4 vCPUs (Intel Xeon 6975P-C).", "pydefect, finite-size charge corrections, 27 runs: 2 to 3 s each on 4 vCPUs (AMD EPYC), summing to 73 s.", "Its runs, timed or not, include those on the perfect crystal, and any on an element, but not those behind its hull of competing phases."]}}